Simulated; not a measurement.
{"step": "IrH(PF3)2* → IrH(PF3)* + PF3*", "face": "Ir(111)", "about": "Part of a network of reactions for the thermal atomic layer deposition of Ir on itself. The slab was cut from the crystal at rev-vdW-DF2's lattice (a = 3.859 Å), and is 11.1 Å thick, with its lowest 67% of atoms held. In rev-vdW-DF2's tests of this slab with Cl, CO and an adatom, a finer k-mesh than the energies' moved an energy of adsorption by up to 0.02 eV (1.0%), a wider cell (where the site was the same) by 0.05 eV (2.3%), and more held layers by 0.06 eV (2.9%), where the percentages are of those energies' mean size.", "method": "Plane-wave PAW DFT in our DFT code. rev-vdW-DF2 made the structures and vibrations, from starts that learned potentials proposed, and r²SCAN+rVV10, optB88-vdW and RPBE are single points on those structures. optB88-vdW is close kin to rev-vdW-DF2, so their agreement shows little, and RPBE has no dispersion, so it binds large fragments too weakly. A star marks what is adsorbed. Each fragment is alone in its cell on a clean face, where a film that grows is crowded and rough. Energies are electronic, with no zero-point energy unless they say so. The slab is Ir96, with its lowest 64 atoms held, in a cell of 1.03 nm² by 30 Å, with a dipole correction. Its k-mesh is 2×2 shifted for structures and 3×3 shifted for energies, which are extrapolated from a Gaussian smearing of 0.2 eV. Each energy had a search for lower electronic states. rev-vdW-DF2's also tested for a magnet, and the other methods have spin only where it found one. Wavenumbers are with the slab held still, so by the reduced mass the stretch of a bond to one of its atoms is too low, by up to about half where that atom is much the lighter. Reactants and products are each at their lowest found, and apart, from runs that aren't among those timed here. Atoms count as bonded within 1.22 times the sum of their covalent radii plus 0.1 Å, and hollows of different stacking aren't told apart.", "search": "The learned potential PET-MAD began 18 scans and 40 guesses with the bonds half made, and refined the lowest, which it also tried at 24 other places. Another learned potential climbed from 32 copies of the lowest tops. DFT tried 3 of the lowest paths, and a lower one may exist. Moves between sites and conformers are taken to be faster than the step. One calculator jumped between all these structures, which is the likely cause of any warning on its trajectory's energy.", "known_errors": ["Against 15 barriers of small molecules on Ru, Rh, Ir and NiAl, derived from measurements (three are those of functionals that match molecular beams, one of them RPBE), the mean absolute error was 0.41 eV (46% of the mean size) in rev-vdW-DF2, 0.50 (55%) in r²SCAN+rVV10, 0.35 (39%) in optB88-vdW and 0.16 (18%) in RPBE. On average rev-vdW-DF2 put the 7 from the gas 0.56 eV (77%) too low, the 5 splittings on the surface 0.29 eV (31%) too low and the 3 recombinations 0.28 eV (22%) too high. In rev-vdW-DF2, 29 differences between them of over 0.2 eV (0.87 on average) were 58% off, and 86% had the right sign. So rev-vdW-DF2 missed our pass mark (0.2 eV and 25%, with differences under 50% off and 85% right in sign). RPBE met it. Trends between faces are barely tested. No measured case had a halogen, a precursor or a large ligand, or was on Mo or a silicide.", "In all 26 whole reactions that were checked against tabulated enthalpies (of metal halides, carbonyls and RuO₄), all four methods put the way from the gaseous precursor to the film too far uphill, by a mean 1.6 to 1.9 eV a molecule (47% to 57% of the mean size). Their spread doesn't show this error, and how it's shared among the steps is unknown.", "A random 162 steps were searched again on PET-MAD alone, about three times as hard and from another seed. In rev-vdW-DF2 its top was over 0.1 eV lower (about 14% of a typical barrier) in 24, and that much higher in 11. Only 10 of the lower ones were converged saddles that lead to the products, and those were at most 0.5 eV lower.", "As a test of the program alone, VASP made r²SCAN+rVV10 single points on the same structures for 1099 steps of smaller fragments without spin. Its barriers differed from our DFT code's by a mean 0.004 eV (0.6% of their mean size), and by at most 0.03."], "outcome": "The top is a saddle that was converged on DFT's forces, with a negative curvature along its mode. DFT relaxations from its two sides gave the structures before and after it. Those could stop at 0.05 eV/Å, so either may be a shelf and no true minimum.", "top_above_the_reactants_eV": {"rev-vdW-DF2": 0.41, "r²SCAN+rVV10": 0.34, "optB88-vdW": 0.41, "RPBE": 0.63, "range": "0.29 eV, 65% of their mean size (0.07 eV without RPBE)"}, "reaction_energy_eV": {"rev-vdW-DF2": -0.07, "r²SCAN+rVV10": -0.16, "optB88-vdW": -0.07, "RPBE": -0.05, "range": "0.11 eV, of values near zero (0.09 eV without RPBE)", "signs": "agree"}, "rates": {"about": "By transition-state theory, at kT/h over the highest in free energy of the top and the two sides, with no tunnelling, diffusion or count of equivalent paths. Where two fragments meet, a constant is per site, and is to be multiplied by both coverages. The adsorbate's atoms vibrate harmonically on a rigid slab, with imaginary modes and those under 50 cm⁻¹ raised to that, which understates the entropy of what is loosely bound.", "°C": [200, 300, 400], "forward": {"rev-vdW-DF2_zero_point_change_to_the_top_eV": -0.03, "rev-vdW-DF2_prefactor_over_the_top_at_300_°C_per_s": "1.3e+12", "log10_rate_constant_per_s": {"rev-vdW-DF2": [8.1, 8.8, 9.3], "r²SCAN+rVV10": [8.8, 9.4, 9.8], "optB88-vdW": [8.1, 8.8, 9.3], "RPBE": [5.7, 6.9, 7.7], "range": [3.1, 2.5, 2.1], "range_without_RPBE": [0.7, 0.6, 0.5]}}, "backward": {"rev-vdW-DF2_zero_point_change_to_the_top_eV": -0.06, "rev-vdW-DF2_prefactor_over_the_top_at_300_°C_per_s": "7.8e+11", "log10_rate_constant_per_s": {"rev-vdW-DF2": [7.4, 8.2, 8.8], "r²SCAN+rVV10": [7.1, 8.0, 8.6], "optB88-vdW": [7.5, 8.3, 8.8], "RPBE": [5.3, 6.5, 7.3], "range": [2.2, 1.8, 1.5], "range_without_RPBE": [0.4, 0.3, 0.2]}}}, "in_rev-vdW-DF2": {"apart": {"IrH(PF3)2*": "Ir to 3 Ir; H to 1 Ir", "IrH(PF3)*": "Ir to 3 Ir", "PF3*": "P to 1 Ir"}, "along_the_path": {"before": {"eV_against_the_top_on_the_structures_mesh": 0.0, "parting_Ir1–P3_Å": 2.53, "bonded": "Ir to 4 Ir; P to 1 Ir; H to 1 Ir"}, "top": {"eV_against_the_top_on_the_structures_mesh": 0.0, "parting_Ir1–P3_Å": 2.6, "bonded": "Ir to 4 Ir; P to 1 Ir; H to 1 Ir"}, "after": {"eV_against_the_top_on_the_structures_mesh": -0.1, "parting_Ir1–P3_Å": 3.4, "bonded": "Ir to 3 Ir; P to 1 Ir"}}, "at_the_top": {"bonds_to_the_slab_Å": {"Ir1–Ir(s)": [2.45, 2.61, 2.94, 3.01], "P3–Ir(s)": [2.24], "H10–Ir(s)": [1.86]}, "own_bonds_Å": {"Ir1–P3": 2.6, "F2–P3": 1.6, "P3–F4": 1.61, "P3–F5": 1.58, "Ir1–P7": 2.18, "F6–P7": 1.57, "P7–F8": 1.57, "P7–F9": 1.57, "Ir1–H10": 1.78}, "bader_charge_e": -0.02, "bader_charges_e": {"Ir1": -0.02, "F2": -0.79, "P3": 2.37, "F4": -0.8, "F5": -0.8, "F6": -0.79, "P7": 2.49, "F8": -0.79, "F9": -0.79}, "work_function_eV": {"clean": 5.75, "with_it": 5.81}, "d_band_centre_of_the_bonded_atoms_when_clean_eV": -2.13, "largest_move_of_a_slab_atom_Å": 0.32, "wavenumbers_cm-1": "26 29 33 36 48 67 83 88 133 177 198 200 208 218 244 300 352 358 396 480 493 503 678 717 763 811 834 844 852 1289", "structure_Å": "Ir1 0.00 0.00 2.04; F2 -1.53 -1.93 3.49; P3 -0.38 -2.52 2.54; F4 -0.89 -4.02 2.80; F5 0.85 -2.70 3.53; F6 2.80 -0.50 3.59; P7 1.46 0.33 3.62; F8 2.09 1.76 3.74; F9 1.08 0.11 5.13; H10 -0.26 1.75 1.89; Ir(s) -0.17 -2.38 0.32; Ir(s) -1.64 -0.04 0.01; Ir(s) 1.33 -0.05 -0.02; Ir(s) -0.17 2.31 0.11"}}, "doubts": ["Some of these results are doubtful; see the notes after them."], "notes_on_the_results": {"doubts": ["On a rigid slab the saddle has no imaginary mode, so its lowest one is left out of the rates."]}, "run_times": ["a search for a fragment's poses with the learned potential PET-MAD (106 atoms): 914 s on 16 vCPUs (AMD EPYC).", "a search for a step's saddles with the learned potential PET-MAD (106 atoms): 1,723 s on 16 vCPUs (AMD EPYC).", "rev-vdW-DF2 search for a saddle and its ends in our DFT code, with the learned potential PET-MAD choosing the steps, 2 runs (106 atoms): 892 to 1,911 s each on 16 vCPUs (AMD EPYC).", "rev-vdW-DF2 relaxation of a slab in our DFT code (96 atoms): 58 s on 16 vCPUs (AMD EPYC).", "rev-vdW-DF2 single point on a slab in our DFT code, with a search for lower electronic states, 3 runs (96 to 106 atoms): 37 to 855 s each on 16 vCPUs (AMD EPYC).", "r²SCAN+rVV10 single point on a slab in our DFT code, with a search for lower electronic states, 2 runs (96 to 106 atoms): 276 to 407 s each on 16 vCPUs (AMD EPYC).", "optB88-vdW single point on a slab in our DFT code, with a search for lower electronic states, 2 runs (96 to 106 atoms): 70 to 125 s each on 16 vCPUs (AMD EPYC).", "RPBE single point on a slab in our DFT code, with a search for lower electronic states, 2 runs (96 to 106 atoms): 52 to 125 s each on 16 vCPUs (AMD EPYC).", "searches for saddles and their ends with a learned potential, and not DFT (106 atoms): 36 s on one shared H100.", "rev-vdW-DF2 force constants of an adsorbate by finite differences in our DFT code, 2 runs (106 atoms): 1,152 to 1,203 s each on 16 vCPUs (AMD EPYC)."]}